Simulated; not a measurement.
{"formula": "Bi3Te2S", "space_group": "P-3m1", "property": "lattice thermal conductivity", "of": {"temperature_K": 300}, "method": {"name": "the phonons' Boltzmann equation with three-phonon, four-phonon and isotope scattering but none by electrons, and wave-like tunnelling between branches, on forces from r²SCAN+rVV10", "program": "The DFT code, phono3py 4.13 and FourPhonon 1.3, with our own scripts for the force constants", "known_error": "In our test of r²SCAN+rVV10 near 300 K on 14 crystals of layers or chains, and none of molecules, it was typically a factor of 1.4 from the measured value, and mostly too high. None of those was a metal or a magnet, or held hydrogen."}, "notes": ["Te and S are ordered here on sites with like surroundings, over which a real sample may mix them at random. The conductivity is the ordered model's. Scattering by disorder is left out, so the disordered alloy's may be several times lower, above all where it mixes unlike masses.", "The conductivity is a mean over directions, for the perfect lattice as it is at 0 K, whether or not that survives to this temperature.", "The force constants were fitted to the forces in 90 randomly displaced supercells, without the long-range forces of Born charges, which need a gap.", "The strongest bonds set the cubic forces' share, which says little of a loosely held atom.", "The carriers' medians are weighted by the heat that each mode carries, and that of the free path needn't be the product of the other two. These medians follow whichever modes still carry the heat, so more scattering can raise them.", "Branches are counted from the lowest at each wavevector.", "The phonons' mesh has 675 wavevectors, and a listed mode's share of the heat is that of all its equivalent wavevectors together. The modes nearest Γ also stand for the longer waves that the mesh misses, so their shares, and those of the lowest frequencies, depend on the mesh.", "Tunnelling between branches is in the conductivity, and is left out of the shares of the heat and of the medians. Tunnelling isn't calculated again for any figure in grains, with one isotope or without four-phonon scattering.", "The grains' walls are taken to scatter every phonon.", "The heat capacity and the diffusivity too are the vibrations' alone.", "The supercells' electrons are smeared by 0.2 eV, which weakens any anomaly that comes from the Fermi surface.", "Wavevectors q are in the reciprocal axes of the conventional cell.", "The vibrations are calculated without spin–orbit coupling, which can shift them with such heavy atoms.", "The remaining notes are on the crystal's structure and ground state.", "The ground state's two gaps alone don't show whether spin–orbit coupling has inverted the bands."], "caution": "Some of these results are doubtful; see the notes after them.", "structure": {"cell": {"a": 4.317, "c": 24.045}, "sites": [["Bi", "2c", 0, 0, 0.1038], ["Bi", "2d", "1/3", "2/3", 0.2764], ["Bi", "2d", "1/3", "2/3", 0.5354], ["Te", "2c", 0, 0, 0.3502], ["Te", "2d", "1/3", "2/3", 0.8092], ["S", "2d", "1/3", "2/3", 0.0529]], "relaxed_in": "r²SCAN+rVV10", "starting_structure": "a calculated one from the Materials Project"}, "values": {"conductivity_W_per_m_K": 1.0, "conductivity_by_axis_W_per_m_K": {"a": 1.4, "b": 1.4, "c": null}, "isotopically_pure_conductivity_W_per_m_K": 1.0, "conductivity_in_100_nm_grains_W_per_m_K": 0.87, "lattice_thermal_diffusivity_mm2_per_s": 0.82, "isochoric_heat_capacity_MJ_per_m3_K": 1.25, "heat_carriers": {"median_free_path_nm": 11, "median_speed_km_per_s": 1.1, "median_lifetime_ps": 11, "percent_of_heat_capacity_that_carries_half_the_heat": 3.4}, "frequency_below_which_heat_is_carried_cm-1": {"50%": 31, "90%": 82}, "percent_of_heat_by_frequency_cm-1": {"0 to 20": 29, "20 to 40": 38, "40 to 60": 17, "60 to 80": 5, "80 to 100": 5, "100 to 120": 3, "over 120": 4}, "percent_of_heat_by_branch": {"1": 14, "2": 11, "3": 8, "4": 8, "5": 12, "6": 6, "7 to 36": 41}, "modes_that_carry_the_most_heat": [{"branch": 5, "at": "q = (0, 1/15, 1/3)", "equivalent_wavevectors": 6, "frequency_cm-1": 18, "speed_km_per_s": 2.3, "lifetime_ps": 32, "percent_of_heat": 2.9}, {"branch": 5, "at": "q = (1/15, 0, 0)", "equivalent_wavevectors": 6, "frequency_cm-1": 18, "speed_km_per_s": 2.2, "lifetime_ps": 23, "percent_of_heat": 2.4}, {"branch": 1, "at": "q = (1/15, 0, 0)", "equivalent_wavevectors": 6, "frequency_cm-1": 9, "speed_km_per_s": 1.6, "lifetime_ps": 42, "percent_of_heat": 2.3}, {"branch": 2, "at": "q = (1/15, 0, 0)", "equivalent_wavevectors": 6, "frequency_cm-1": 9, "speed_km_per_s": 1.6, "lifetime_ps": 41, "percent_of_heat": 2.3}, {"branch": 2, "at": "q = (1/15, 0, 1/3)", "equivalent_wavevectors": 6, "frequency_cm-1": 9, "speed_km_per_s": 1.2, "lifetime_ps": 88, "percent_of_heat": 2.0}, {"branch": 3, "at": "q = (0, 0, 1/3)", "equivalent_wavevectors": 2, "frequency_cm-1": 9, "speed_km_per_s": 1.9, "lifetime_ps": 82, "percent_of_heat": 1.8}, {"branch": 1, "at": "q = (1/15, 0, 1/3)", "equivalent_wavevectors": 6, "frequency_cm-1": 9, "speed_km_per_s": 1.0, "lifetime_ps": 84, "percent_of_heat": 1.5}, {"branch": 5, "at": "q = (1/15, 0, 1/3)", "equivalent_wavevectors": 6, "frequency_cm-1": 21, "speed_km_per_s": 2.3, "lifetime_ps": 14, "percent_of_heat": 1.3}], "heat_capacity_weighted_anharmonic_linewidth_percent_of_frequency": 3.5, "cubic_forces_at_classical_thermal_displacements_percent_of_harmonic": 21, "four_phonon_percent_of_heat_carrying_phonons_scattering": 14, "tunnelling_percent_of_conductivity": 11}, "ground_state": {"method": "r²SCAN+rVV10", "program": "dft", "energy_above_hull_meV_per_atom": 53, "magnetic_order": "none"}, "notes_on_the_results": {"notes": ["The lowest value by direction isn't settled, since much of it is tunnelling between modes, which this method overestimates across weakly bound layers or chains. So only the highest counts as a value.", "In r²SCAN+rVV10 the crystal has no gap, or one of under 0.1 eV. Heat that electrons carry, which is most of a good metal's, is left out, and so is their scattering of phonons. In our test, InAs, InSb and black phosphorus, whose calculated gaps are under 0.1 eV, came within 13% of their measured conductivities. Cu, TiC and θ-TaN came within 15% of the lattice's part in published calculations that have that scattering, but W was 4 times as high. Al was about 2 to 3.5 times as high as published even without it. TiN, HfN, TaC and NbC, which were checked for their high values, were 4 to 9 times as high as published lattice parts.", "The conductivity would be 17% higher without four-phonon scattering, and 4% lower in the relaxation-time approximation.", "Our own correction for the longest sound waves, which phono3py's mesh samples poorly, gives 7% of the conductivity.", "A separate calculation of its harmonic spectrum, by frozen waves, found no imaginary mode at its own wavevectors.", "The remaining notes are on the crystal's structure and ground state.", "Another structure of this formula, one built by analogy with a form of Bi₃Te₂Se, in space group P-3m1 too but with its atoms arranged differently, lies 48 meV per atom below the crystal.", "The ground state's bands, in r²SCAN+rVV10, touch or overlap only slightly, and that functional can close a real gap."]}, "run_times": {"this_property": ["Drawing of randomly displaced supercells: 1 s on 4 vCPUs (AMD EPYC).", "r²SCAN+rVV10 single point, 94 runs: from 18 s (36 atoms, 18 k-points) to 95 s (60 atoms, 32 k-points) on 16 vCPUs, summing to 58 min.", "phono3py and FourPhonon, phonon Boltzmann transport with three-phonon scattering and randomly sampled four-phonon processes, after a fit of force constants to given forces (12 atoms, 675 three-phonon q-points): 4.4 min on 16 vCPUs (AMD EPYC).", "Together these used 17 vCPU-hours."]}}